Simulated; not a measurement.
{"formula": "ScRuIrGa", "space_group": "F-43m", "property": "relaxed structure and formation energy", "method": {"name": "r²SCAN", "program": "our DFT code", "known_error": "On alloys and other crystals with few anions or none in our tests, it missed measured formation enthalpies by 0.05 eV per atom and volumes by 1.5% on average. Its competing phases and elements may have used any of our builds. Put on one zero, their energies agreed within 0.13 meV per atom in nine of ten, but about one magnetic run in fifty ended in another state."}, "notes": ["A learned potential took the relaxation's first steps, and DFT finished it. No distortion of lower symmetry was looked for, except any that an order of spins or orbitals brings, so the crystal may be unstable against one.", "The values with spin–orbit coupling rest on a further run, with no atom moved. All the others leave it out. In our tests on six compounds, our DFT code and VASP differed by 0.01 eV per atom on average in the coupling's effect on the formation energy.", "The hull is built from a list of measured and predicted phases of these elements, in the same method. Most of those were relaxed by a learned potential and then loosely by DFT, which in a few left the potential's cell as it was.", "In our tests the cohesive energies of 22 transition metals missed by 0.4 eV per atom on average, and a compound carries its elements' errors in proportion.", "The states at the Fermi level are averaged over about 0.1 eV.", "The formation energy is relative to hcp Sc (ferromagnetic in r²SCAN, unlike the real metal; the moments lower that metal by about 40 meV per Sc atom), hcp Ru, fcc Ir and α-Ga.", "Our list of phases has no other structure of this formula, so none was compared."], "values": {"formation_energy_eV_per_atom": -0.699, "energy_above_hull_meV_per_atom": 33, "cohesive_energy_eV_per_atom": 5.77, "band_gap_eV": 0.0, "states_at_fermi_level_per_eV_per_atom": 0.68, "unenhanced_sommerfeld_coefficient_mJ_per_K2_per_mol_of_atoms": 1.61, "density_g_per_cm3": 11.35, "volume_Å3_per_atom": 14.92, "magnetic_order": "none", "formation_energy_with_spin_orbit_eV_per_atom": -0.688, "band_gap_with_spin_orbit_eV": 0.0, "states_at_fermi_level_with_spin_orbit_per_eV_per_atom": 0.7, "dimensions_of_bonding": 3, "is_polar": false, "nearest_neighbours_Å": {"Ru–Ga": 2.69, "Sc–Ir": 2.69, "Sc–Ru": 2.69}, "neighbours": {"Sc": "4 Ru at 2.69 Å, 4 Ir at 2.69 Å and 6 Ga at 3.10 Å", "Ru": "4 Ga at 2.69 Å, 4 Sc at 2.69 Å and 6 Ir at 3.10 Å", "Ir": "4 Sc at 2.69 Å, 4 Ga at 2.69 Å and 6 Ru at 3.10 Å", "Ga": "4 Ru at 2.69 Å, 4 Ir at 2.69 Å and 6 Sc at 3.10 Å"}, "lowest_mixture_of_other_formulas": [{"formula": "ScRu6Ga5", "space_group": "Immm", "share_of_atoms": 0.5, "formation_energy_eV_per_atom": -0.425, "structure_is_by_analogy": true}, {"formula": "ScIr", "space_group": "Pm-3m", "share_of_atoms": 0.333, "formation_energy_eV_per_atom": -1.122, "structure_is_from": "the Materials Project"}, {"formula": "ScIr2Ga", "space_group": "Fm-3m", "share_of_atoms": 0.167, "formation_energy_eV_per_atom": -0.872, "structure_is_from": "the Materials Project"}], "energy_above_that_mixture_meV_per_atom": 33}, "structure": {"cell": {"a": 6.203}, "sites": [["Sc", "4a", 0, 0, 0], ["Ru", "4c", 0.25, 0.25, 0.25], ["Ir", "4d", 0.75, 0.75, 0.75], ["Ga", "4b", 0.5, 0.5, 0.5]], "relaxed_in": "r²SCAN", "before_relaxation": {"source": "a calculated one from the Alexandria database", "space_group": "F-43m", "cell": {"a": 6.254}, "sites": [["Sc", "4a", 0, 0, 0], ["Ru", "4c", 0.25, 0.25, 0.25], ["Ir", "4d", 0.75, 0.75, 0.75], ["Ga", "4b", 0.5, 0.5, 0.5]]}}, "notes_on_the_results": {"notes": ["No lower state came from starting with parallel or opposed spins."]}, "run_times": {"relaxation_and_ground_state": ["The learned potential PET-MAD, first guess at the structure, which DFT may not use (4 atoms): 14 s on 4 vCPUs (AMD EPYC).", "Our DFT code, r²SCAN single point, 7 runs: from 5 s (4 atoms, 8×8×8 k-mesh, light settings) to 15 s (8 atoms, 256 k-points, spin-polarised, light settings) on 4 vCPUs, summing to 65 s.", "Our DFT code, r²SCAN relaxation, 2 runs (4 atoms, 4 steps): 14 s (9×9×9 k-mesh) and 15 s (15×15×15 k-mesh) on 4 vCPUs (AMD EPYC).", "Our DFT code, r²SCAN single point with band energies (4 atoms, 9×9×9 k-mesh, bands at 132 k-points): 9 s on 4 vCPUs (AMD EPYC).", "Our DFT code, r²SCAN single point with density of states (4 atoms, 13×13×13 k-mesh): 9 s on 4 vCPUs (AMD EPYC).", "Our DFT code, r²SCAN+SOC single point with density of states (4 atoms, 13×13×13 k-mesh): 16 s on 16 vCPUs (Intel Xeon).", "Together these used 13 vCPU-minutes."]}}